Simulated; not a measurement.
{"property": "binding energies and charge levels of a defect pair", "host": "wurtzite AlN", "formula": "AlN", "space_group": "P6_3mc", "defect": "Ga on a site of Al next to Sc on a site of Al", "symbol": "Ga_Al–Sc_Al", "method": "The defects' values and the gaps are calculated by DFT, and not measured. The main ones are the hybrid HSE06's, with PBE0's and r²SCAN's beside them where those were obtained. The program is the DFT code, a plane-wave PAW code, at 420 eV, with one mean-value k-point in each supercell. In every functional the cell is held at r²SCAN's lattice, and the host's sites and the distances between them are r²SCAN's. At each charge r²SCAN relaxed many starts in the small cell (sites, bonds made or broken, spins and random moves), and the best of those in the main cell. HSE06 then relaxed the best few at the charges that might be stable, with further starts where a carrier might settle on one atom. PBE0, whose gap is wider, relaxed HSE06's lowest states again. Charged cells have Kumagai and Oba's correction (Phys. Rev. B 89, 195205), by our own code, with the static permittivity. Band edges are the perfect crystal's in the same functional, a hybrid's from a coarse mesh plus r²SCAN's change to a fine one, and they aren't shifted to the measured gap. As a check of the size, r²SCAN's lowest structures were relaxed again in the large cell. There is no spin–orbit coupling, dispersion term or vibrational energy. Each run's spin is collinear and fixed. Open shells with no net spin were tried only on dangling bonds in a covalent crystal, or where some moments had turned over by themselves. Holes on separate anions were mostly tried only with parallel spins, so their net spin is undecided.", "known_error": "Against 60 measured levels of pairs, most of them in Si and none a deep one in an oxide, this method's HSE06 missed by 0.09 eV on average and by at most 0.42, so close levels or spins may be in the wrong order, and 14 of the 60 came out metastable or at or beyond a band's edge. Against 18 measured binding energies HSE06 missed by 0.21 eV on average and by at most 0.74, nearly always binding too strongly. Other functionals' values weren't checked against measurements. Levels in wide-gap oxides and nitrides are probably less sure, since they move with the share of exact exchange. The large cell moved about 95% of r²SCAN's levels and bindings by 0.09 eV or less, though it tends to move a layered host's further. Searching 61 defects again, with three times the random moves, found a lower state in HSE06 for 5 of them, by 0.2 to 0.5 eV, and at 7 of 183 stable charges.", "definitions": "The two parts are nearest neighbours of their kinds of site, and an interstitial lies beside its partner or on an atom beside it. A binding energy is the separate parts' energy less the pair's, so it's positive where they attract. At a fixed charge the parts share it in the cheapest way that their counted states allow, which may leave a hole (h⁺) or an electron (e⁻) to the crystal. At a given Fermi level each has its own stable charge, and electrons come and go at that level. A neutral defect is the lowest of its neutral state and its charged ones with their carriers given to the crystal, at the band's edge or self-trapped. Each charge has the lowest sites, shape and spin that were found for it, so a level may join states on unlike sites. Levels are thermodynamic. Stable charges, structures and unlabelled values are HSE06's. A level at or just beyond an edge is of a localised state, and may lie inside the real gap, above all where HSE06's is too narrow. Another functional's values are for the same charges, from its own valence band, and may lie outside its own gap. They're left out where no such state was obtained in it, or its lowest isn't counted. A state isn't counted if a carrier has over 30% of its weight spread on the far half of the atoms, so shallow, hydrogen-like levels are missing, and such a donor or acceptor shows as charged across the gap. Nor is one in which the host breaks down at an extreme charge, by joining its anions with more holes than the parts bring or by further atoms leaving their sites, though most that have a milder charge's shape do count, as do most pairs with v_O at +2. Such states weren't searched in full. A state's energy is its cell's less the perfect cell's, with its electrons exchanged at the valence band's top and no reservoir for its atoms. Its nearest atoms are in Å from its middle. An atom's moment is the spin in its share of the cell, which can be a neighbour's dangling bond's. A small v is a vacancy.", "notes_with_values_in_HSE06_unless_they_name_another_method": [], "band_gap_eV": {"HSE06": 5.6, "PBE0": 6.32, "r2SCAN": 4.88}, "binding_energies": {"at_fixed_charge": [{"reaction": "Ga_Al(0) + Sc_Al(0) → Ga_Al–Sc_Al(0)", "binding_eV": {"HSE06": -0.01, "PBE0": -0.01, "r2SCAN": -0.01, "r2SCAN_in_the_large_cell": -0.01}}], "by_fermi_level_in_HSE06": [{"fermi_level": "the valence band's top", "reaction": "Ga_Al(0) + Sc_Al(0) → Ga_Al–Sc_Al(0)", "binding_eV": {"HSE06": -0.01}}, {"fermi_level": "mid-gap", "reaction": "Ga_Al(0) + Sc_Al(0) → Ga_Al–Sc_Al(0)", "binding_eV": {"HSE06": -0.01}}, {"fermi_level": "the conduction band's bottom", "reaction": "Ga_Al(0) + Sc_Al(0) → Ga_Al–Sc_Al(0)", "binding_eV": {"HSE06": -0.01}}], "between_neutral_defects_in_HSE06": {"binding_eV": {"HSE06": -0.01}, "with_their_carriers_in_the_crystal": []}, "further_apart_in_r2SCAN": {"charge": 0, "about": "Some pairings beyond nearest neighbours, on the nearest pair's kinds of site, each relaxed once at its spin, with no search. A negative energy means that it's bound more strongly.", "pairings": [{"sites_apart_Å": 4.37, "energy_above_the_nearest_pair_eV": {"r2SCAN": -0.01}}]}}, "stable_charges_in_HSE06": [0], "charge_transition_levels": [], "levels_at_or_just_beyond_an_edge_in_HSE06": [{"transition": "(0/-1)", "above_valence_band_eV": {"HSE06": 5.73, "PBE0": 6.11, "r2SCAN": 5.12, "r2SCAN_in_the_large_cell": 5.1}, "below_conduction_band_in_HSE06_eV": -0.13, "below_conduction_band_in_PBE0_eV": 0.21}], "parts_alone": {"Ga_Al": {"stable_charges_in_HSE06": [0], "charge_transition_levels": []}, "Sc_Al": {"stable_charges_in_HSE06": [0], "charge_transition_levels": [], "levels_at_or_just_beyond_an_edge_in_HSE06": [{"transition": "(0/-1)", "above_valence_band_eV": {"HSE06": 5.73, "PBE0": 6.12, "r2SCAN": 5.12, "r2SCAN_in_the_large_cell": 5.1}, "below_conduction_band_in_HSE06_eV": -0.14, "below_conduction_band_in_PBE0_eV": 0.21}]}}, "states": [{"method": "HSE06", "charge": 1, "stable_for_fermi_levels_eV": null, "net_spin_μB": 1, "structure": "One Ga lies on a 4-fold site of Al, with 4 N at 1.91 to 1.97 Å. One Sc lies on a 4-fold site of Al, with 4 N at 2.02 to 2.18 Å. Those two atoms are 3.18 Å apart. Its largest moments, in μB, are 0.57 on N and 0.13 on N.", "energy_eV": {"HSE06": -4841.458}, "of_which_Kumagai_Oba_correction_eV": 0.319}, {"method": "HSE06", "charge": 0, "stable_for_fermi_levels_eV": [0.0, 5.6], "net_spin_μB": 0, "structure": "One Ga lies on a 4-fold site of Al, with 4 N at 1.93 to 1.95 Å. One Sc lies on a 4-fold site of Al, with 4 N at 2.03 to 2.06 Å. Those two atoms are 3.16 Å apart.", "energy_eV": {"HSE06": -4841.675}, "of_which_Kumagai_Oba_correction_eV": 0, "nearest_atoms": ["Ga 0.78 0.45 1.29", "Sc -0.78 -0.45 -1.29", "N -0.83 -0.48 0.77", "N 2.36 -0.47 0.66", "N 0.77 2.29 0.66", "N 0.78 0.45 3.24", "N -2.47 0.53 -1.86", "N 0.91 0.53 -1.86", "N -0.78 -2.41 -1.86"]}, {"method": "HSE06", "charge": -1, "stable_for_fermi_levels_eV": null, "net_spin_μB": 1, "structure": "One Ga lies on a 4-fold site of Al, with 4 N at 1.92 to 1.96 Å. One Sc lies on a 4-fold site of Al, with 4 N at 2.05 to 2.15 Å. Those two atoms are 3.09 Å apart. Its largest moments, in μB, are 0.35 on Sc.", "energy_eV": {"HSE06": -4835.942}, "of_which_Kumagai_Oba_correction_eV": 0.08}, {"method": "HSE06", "charge": -2, "stable_for_fermi_levels_eV": null, "net_spin_μB": 0, "structure": "One Ga lies on a 4-fold site of Al, with 4 N at 2.05 to 2.65 Å. One Sc lies on a 4-fold site of Al, with 4 N at 2.01 to 2.14 Å. Those two atoms are 2.70 Å apart. Of the host's other atoms, these have drawn together: Al–N from 3.08 to 2.05 Å.", "energy_eV": {"HSE06": -4829.962}, "of_which_Kumagai_Oba_correction_eV": 0.53}], "search": {"charges_tried": [-2, -1, 0, 1, 2], "r2SCAN_relaxations_in_the_small_cell": 242, "r2SCAN_relaxations_in_the_main_cell": 17, "HSE06_relaxations": 10}, "host_crystal": {"lattice": "relaxed in r²SCAN", "primitive_cell_Å": ["3.1066 0.0000 0.0000", "-1.5533 2.6904 0.0000", "0.0000 0.0000 4.9785"], "atoms_Å": ["Al 0.0000 1.7936 0.0010", "Al 1.5533 0.8968 2.4902", "N 0.0000 1.7936 1.9008", "N 1.5533 0.8968 4.3900"], "static_permittivity_in_r2SCAN_xx_yy_zz": [7.7, 7.7, 9.1], "supercells": {"small": {"atoms": 72, "nearest_image_Å": 9.6}, "main": {"atoms": 160, "nearest_image_Å": 12.4, "matrix": [[-4, 0, 0], [1, -2, 2], [2, 5, 0]], "k_point": [0.188, 0.145, 0.25]}, "large": {"atoms": 320, "nearest_image_Å": 15.9}}}, "run_times": ["search of many r²SCAN relaxations, four at a time, in the small cell, 7 runs (72 atoms): 418 to 918 s each on 16 vCPUs (AMD EPYC, Intel Xeon).", "r²SCAN relaxation, in the main cell, 21 runs: 26 to 108 s each on 8 vCPUs (AMD EPYC, Intel Xeon).", "HSE06 band edges, in the primitive cell (4 atoms): 8 s on 32 vCPUs (AMD EPYC).", "r²SCAN band edges, in the primitive cell, 2 runs (4 atoms): 6 to 10 s each on 32 vCPUs (AMD EPYC).", "HSE06 relaxation, in the main cell, 11 runs: 5 to 17 s each on one H100.", "r²SCAN relaxation, in the large cell: 29 s on 32 vCPUs (AMD EPYC).", "r²SCAN relaxation, in the large cell, 2 runs: 4 to 7 s each on one H100.", "PBE0 relaxation, in the main cell, 3 runs: 4 to 6 s each on one H100.", "PBE0 band edges, in the primitive cell (4 atoms): 9 s on 32 vCPUs (AMD EPYC)."]}